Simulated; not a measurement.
{"formula": "CsGeF5", "space_group": "Imma", "property": "orbital make-up of the electronic states", "method": {"name": "r²SCAN, with Löwdin's projections of the states", "program": "our DFT code", "known_error": "In our tests on 61 crystals, our DFT code and VASP agreed within 0.05 eV on a centre and 1 point on a share nine times in ten, but another choice of orbitals often changes a share by 10 to 60% of itself, and typically moves a centre by 0.1 eV, or by 0.3 for an early metal's d and 0.7 for a metal's p."}, "notes": ["Our DFT code projects the states on free atoms' orbitals, made orthogonal by Löwdin's method, and our own script averages over energy, so counts and shares are approximate.", "A shell's centre is the mean energy of the middle 80% of its filled states, over all its element's atoms, and its marks are the means around their 10% and 90% points. Its count includes its share of the bonds, so a formally empty shell has one too.", "What a shell has below the lowest energy that is counted, as in the 2s bands of N, O and F, is left out, so its count can be short.", "Energies are from the valence-band top, and states are counted down to −12 eV, or −17 for Cs 5p and Ge 4s. A shell may have gaps between its marks, so its centre is a mean and needn't be a level. Weight in a distant band can pull a mark far out, and the centre too.", "The shares of the highest filled and the lowest empty state are means over any states that are degenerate with them. Those within 0.3 eV can differ, since a flatter band nearby can outweigh that state.", "The empty d shell of Cs isn't projected on, so the other atoms' shares take in part of that weight.", "These states are calculated without spin–orbit coupling, which would split Cs 5p.", "The remaining notes are on the crystal's structure and ground state.", "The gap of a halide in r²SCAN is typically 25 to 35% too narrow, by our tests."], "caution": "Some of these results are doubtful; see the notes after them.", "structure": {"cell": {"a": 7.585, "b": 8.263, "c": 8.155}, "sites": [["Cs", "4e", 0, 0.25, 0.7225], ["Ge", "4c", 0.25, 0.25, 0.25], ["F", "4e", 0, 0.25, 0.2961], ["F", "8g", 0.25, 0.0365, 0.25], ["F", "8i", 0.2108, 0.25, 0.0371]], "relaxed_in": "r²SCAN", "starting_structure": "a calculated one from the Alexandria database"}, "values": {"filled_shells": {"Cs 5p": {"electrons_per_atom": 6.0, "centre_eV": -3.83, "lower_mark_eV": -4.6, "upper_mark_eV": -2.4}, "Ge 4s": {"electrons_per_atom": 0.5, "centre_eV": -6.79, "lower_mark_eV": -7.5, "upper_mark_eV": -4.7}, "Ge 4p": {"electrons_per_atom": 0.7, "centre_eV": -3.78, "lower_mark_eV": -5.8, "upper_mark_eV": -2.2}, "F 2p": {"electrons_per_atom": 5.6, "centre_eV": -1.71, "lower_mark_eV": -4.4, "upper_mark_eV": -0.5}}, "shares_within_0.3_eV_of_the_valence_band_top_percent": {"F 2p": 100}, "shares_within_0.3_eV_of_the_conduction_band_bottom_percent": {"Ge 4s": 38, "F 2p": 21, "the rest": 41}, "shares_of_the_highest_filled_state_percent": {"F 2p": 100}, "shares_of_the_lowest_empty_state_percent": {"Ge 4s": 34, "F 2p": 19, "the rest": 47}}, "ground_state": {"method": "r²SCAN", "program": "our DFT code", "energy_above_hull_meV_per_atom": 28, "magnetic_order": "none"}, "notes_on_the_results": {"notes": ["The highest energy at which Cs 5p holds most of the states is −3.32 eV, with no empty range between that and the next filled states.", "The rest of the states lies in shells that aren't named, such as most elements' outer s, or in no orbital, as between the atoms. At the conduction-band bottom it is so large that the named shells are a poor description. Most metals' empty p shells aren't projected on, so their neighbours' counts and shares take in part of that weight.", "The remaining notes are on the crystal's structure and ground state.", "The crystal lies 28 meV per atom above another structure of this formula, one built by analogy with a form of RbCrF₅, in space group Pmc2_1."]}, "run_times": {"this_property": ["Our DFT code, r²SCAN single point with density of states (14 atoms, 5×5×5 k-mesh, 10×10×10 k-mesh for the density of states): 44 s on 16 vCPUs (Intel Xeon)."]}}